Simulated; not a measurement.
{"material": "amorphous SiO₂/largely crystalline HfO₂ with an oxide layer of 75% U and 25% Yb", "family": "dipole layers between amorphous silica and largely crystalline hafnia", "design": {"dopant": "U", "codopant": "Yb", "share": 25}, "added_cations_1e14_per_cm2": {"U": 5.44, "Yb": 1.81}, "method": "Learned potentials made this structure. NEP89 quenched the two films, and PET-MAD relaxed them, and then, with every mass set to 25 u, melted the middle of the stack at 5000 K, held it at 3200 K for 4.5 ps, cooled it to 1400 K in 9 ps and then to 100 K, and relaxed it. r²SCAN in VASP at 420 eV (PAW, Γ point, dipole correction) then relaxed it for up to 12 steps, towards 0.12 eV/Å. Atoms tagged 0 stayed where the potentials put them, and those tagged 2 moved as one body. A threshold shift is the vacuum step of a blank, which is the same stack with a layer of HfO₂, less this stack's. The learned potential is poor for open 4f shells, so it melted Lu in place of Yb, and only the DFT relaxation tells the two apart. There Yb is trivalent, with its 4f electrons held in the core, so their levels are left out of the gap. Our DFT code has no PAW file of Eu, Gd or Yb with 4f in the core, so VASP calculated these cells. The undoped ones are our DFT code's.", "check_against_measurements": "This method missed its check: for six elements, differences between mean shifts were 0.32 V off, where 0.25 was allowed and predicting no change gives 0.44. That supports a large change's direction, and not its size. The other quantities are unchecked. No measured shift was compared for U. No measured shift was compared for Yb.", "limits": "There is no silicon channel, gate metal or fixed charge, and the layer was put at the interface by hand. The potentials have no explicit long-range electrostatics. PET-MAD's energies favour large dipoles more than r²SCAN's do, so it probably exaggerates differences between layers. The slab's free faces can set its gap. The melt's height is fixed by an assumed volume for each oxide, which the added thickness mostly repeats.", "note": "This is one small glass. Its step scatters from glass to glass by 0.6 to 1.2 V, depending on the layer, so only the mean of many is a prediction. A state's shares are of its weight inside VASP's PAW spheres, and another division would give other shares.", "zero_of_the_shifts": "The blank only adds HfO₂ to HfO₂, which should shift nothing, yet its vacuum step lies 0.26 ± 0.05 V from that of the stack with no layer, for an unknown cause. So the zero of these shifts is unsure by about that much, and those from the blank were mostly more negative than the measured ones. This layer's mean shift is negative from the blank and positive from the stack with no layer, so the calculation doesn't show which way it moves a threshold.", "threshold_shift_of_all_cells_V": {"mean": -0.079, "standard_error": 0.065, "cells": 127, "mean_from_the_stack_with_no_layer": 0.186}, "r2SCAN": {"vacuum_step_hafnia_less_silica_eV": -2.096, "slab_gap_eV": 1.702, "highest_filled_state_shares": {"Si": 0.01, "O": 0.95, "Hf": 0.01, "U": 0.03, "Yb": 0.01}, "lowest_empty_state_shares": {"Si": 0.0, "O": 0.02, "Hf": 0.0, "U": 0.98, "Yb": 0.0}, "threshold_shift_V": 0.49, "largest_force_left_eV_per_angstrom": 0.235, "dopants": {"U": {"effective_coordination_number": 5.08, "oxygen_bond_angstrom": 2.053, "share_of_its_oxygens_on_Si": 0.18, "share_of_its_oxygens_on_Hf": 0.43}, "Yb": {"effective_coordination_number": 4.44, "oxygen_bond_angstrom": 2.199, "share_of_its_oxygens_on_Si": 0.22, "share_of_its_oxygens_on_Hf": 0.22}}, "Si_O_Si_bridges": 43, "oxygens_on_one_Si": 10, "O_O_bonds": 0}, "structure_from_the_learned_potentials": {"cell_angstrom": [10.5, 10.5, 30.0], "elements": "Si Si O O Si O O Si O Si Si Si O O O O Si Si O O O O Si O O O O O Si O Si O O O O O Si O Si O Si O O O O O O O O O Si O Si Si Si Si O Si O O O O O Si Si O O O O O O Si O Hf O Hf O O O O O O O O O Hf O Hf Hf O O O O O O Hf Hf O Hf Hf O O O O O O Hf Hf O Hf Hf Hf O O Hf O Hf O O Hf O Hf O O Hf Hf O Hf O O O O O O Hf O O O O Hf O Hf O O O O O O U Yb O O O O O O Yb U O U U O O O O U O O O O U O O", "tags": "01100001000110100010110101011010010101101011100000010111000111101101010122212111112121121221121211112112222111212221222222221211222111221122111111111111111111111111111111111", "positions_angstrom": [[4.136, 7.156, 6.233], [8.955, 7.625, 10.894], [7.64, 2.308, 10.762], [8.192, 3.64, 8.551], [0.783, 10.255, 5.885], [3.46, 0.611, 8.917], [5.888, 6.121, 8.452], [2.682, 6.652, 10.635], [10.328, 5.417, 7.83], [1.398, 2.364, 6.379], [1.23, 7.497, 5.804], [5.277, 4.452, 12.422], [1.073, 0.57, 17.171], [1.045, 3.868, 5.955], [3.366, 2.535, 10.386], [9.166, 0.664, 8.75], [3.33, 0.616, 7.31], [4.938, 7.411, 8.848], [7.102, 0.678, 12.886], [4.761, 0.127, 6.77], [3.579, 9.143, 13.851], [8.683, 5.071, 13.788], [5.347, 4.935, 7.43], [1.698, 2.015, 12.311], [4.253, 4.158, 8.339], [5.917, 5.899, 12.848], [7.31, 9.97, 6.986], [1.362, 6.877, 9.767], [0.703, 0.793, 11.818], [4.71, 5.647, 6.114], [8.62, 3.385, 10.108], [0.608, 2.029, 7.76], [0.932, 1.259, 5.25], [0.9, 0.627, 10.19], [3.703, 7.352, 7.792], [2.791, 5.036, 10.523], [5.804, 9.42, 7.054], [5.239, 4.376, 10.79], [9.529, 5.186, 12.426], [8.168, 1.87, 6.605], [10.493, 1.5, 9.169], [9.794, 10.191, 6.481], [5.428, 1.188, 10.92], [7.362, 7.23, 11.035], [2.64, 7.586, 11.975], [0.265, 6.257, 5.361], [1.03, 7.616, 7.434], [5.348, 8.243, 5.986], [2.071, 10.156, 6.903], [5.714, 8.797, 8.558], [7.937, 3.423, 6.978], [10.131, 2.819, 10.007], [8.584, 0.428, 7.228], [3.917, 0.978, 10.42], [3.905, 3.994, 9.951], [3.698, 8.84, 12.246], [6.418, 3.913, 6.801], [10.377, 4.962, 6.268], [2.784, 7.264, 5.376], [4.166, 7.197, 10.202], [9.709, 1.048, 12.299], [8.702, 4.633, 11.11], [0.494, 4.473, 12.572], [0.256, 6.779, 8.599], [6.53, 7.402, 12.431], [9.112, 9.135, 11.401], [2.973, 2.084, 6.68], [9.436, 7.386, 9.335], [0.846, 8.879, 5.034], [9.806, 6.721, 11.951], [8.918, 4.305, 6.023], [6.588, 1.822, 11.88], [3.485, 0.352, 24.902], [10.105, 7.35, 23.438], [5.971, 2.101, 23.138], [8.345, 5.618, 20.881], [5.968, 5.6, 23.146], [4.429, 7.347, 21.229], [4.581, 2.587, 18.984], [2.682, 0.504, 19.718], [1.221, 9.99, 12.65], [3.58, 3.75, 15.88], [0.719, 9.098, 23.146], [7.221, 7.386, 21.151], [0.717, 5.601, 23.152], [8.67, 10.009, 13.125], [10.02, 3.898, 21.29], [2.192, 2.101, 24.53], [2.359, 9.716, 18.135], [8.733, 3.849, 24.907], [8.694, 2.106, 22.943], [5.247, 8.373, 12.181], [1.015, 8.278, 17.592], [3.447, 2.107, 22.946], [6.874, 9.335, 19.602], [10.104, 3.85, 23.435], [3.649, 2.057, 20.581], [1.727, 8.718, 20.042], [0.641, 4.186, 19.431], [8.794, 2.217, 20.75], [5.969, 9.099, 23.143], [4.2, 8.788, 19.001], [2.475, 1.176, 14.694], [3.445, 9.098, 22.95], [3.483, 3.85, 24.905], [8.691, 5.599, 22.95], [2.191, 5.599, 24.535], [3.497, 9.272, 20.813], [1.454, 5.174, 14.969], [8.474, 9.023, 20.834], [2.19, 9.099, 24.534], [5.851, 7.404, 19.586], [8.733, 0.353, 24.897], [8.732, 7.35, 24.908], [7.44, 9.098, 24.531], [6.3, 4.132, 17.333], [10.108, 0.35, 23.43], [6.292, 3.849, 24.956], [3.442, 5.599, 22.948], [7.442, 2.101, 24.527], [3.482, 7.349, 24.903], [4.857, 0.351, 23.432], [6.294, 0.352, 24.956], [1.042, 3.848, 24.962], [0.421, 7.297, 19.439], [7.44, 5.599, 24.533], [9.574, 6.54, 16.296], [6.237, 3.579, 19.433], [1.044, 0.351, 24.956], [1.042, 7.352, 24.966], [6.292, 7.351, 24.959], [4.346, 5.784, 19.001], [4.648, 0.363, 21.357], [2.319, 3.591, 20.396], [4.854, 3.85, 23.431], [8.694, 9.096, 22.948], [7.355, 1.964, 19.426], [9.61, 5.609, 19.328], [0.72, 2.102, 23.143], [4.854, 7.348, 23.432], [9.965, 10.251, 14.762], [3.418, 5.416, 20.77], [6.131, 3.114, 12.808], [10.054, 2.439, 19.171], [3.756, 4.247, 13.079], [9.287, 8.63, 19.0], [3.457, 10.167, 11.306], [7.423, 8.193, 13.538], [1.617, 10.026, 14.712], [4.763, 8.318, 15.46], [0.426, 2.704, 14.808], [9.818, 7.434, 21.27], [1.118, 3.39, 17.526], [7.486, 3.8, 21.113], [4.766, 3.859, 21.251], [5.888, 6.204, 15.694], [7.986, 5.257, 15.692], [10.259, 2.091, 16.945], [8.92, 3.401, 16.579], [1.094, 6.628, 16.234], [1.872, 3.446, 13.754], [1.118, 8.127, 14.736], [6.81, 5.594, 19.522], [3.241, 9.508, 16.396], [9.422, 0.311, 21.248], [4.586, 5.04, 16.771], [1.275, 5.798, 18.093], [6.362, 9.581, 16.168], [3.342, 6.727, 16.259], [8.667, 0.423, 17.273], [7.75, 9.273, 17.518], [6.832, 7.568, 17.736], [1.564, 5.988, 20.53]]}, "structure_after_r2SCAN": {"cell_angstrom": [10.5, 10.5, 30.0], "elements": "Si Si O O Si O O Si O Si Si Si O O O O Si Si O O O O Si O O O O O Si O Si O O O O O Si O Si O Si O O O O O O O O O Si O Si Si Si Si O Si O O O O O Si Si O O O O O O Si O Hf O Hf O O O O O O O O O Hf O Hf Hf O O O O O O Hf Hf O Hf Hf O O O O O O Hf Hf O Hf Hf Hf O O Hf O Hf O O Hf O Hf O O Hf Hf O Hf O O O O O O Hf O O O O Hf O Hf O O O O O O U Yb O O O O O O Yb U O U U O O O O U O O O O U O O", "tags": "01100001000110100010110101011010010101101011100000010111000111101101010122212111112121121221121211112112222111212221222222221211222111221122111111111111111111111111111111111", "positions_angstrom": [[4.136, 7.156, 6.233], [8.892, 7.658, 10.847], [7.615, 2.346, 10.781], [8.192, 3.64, 8.551], [0.783, 10.255, 5.885], [3.46, 0.611, 8.917], [5.888, 6.121, 8.452], [2.674, 6.682, 10.623], [10.328, 5.417, 7.83], [1.398, 2.364, 6.379], [1.23, 7.497, 5.804], [5.247, 4.452, 12.406], [1.054, 0.734, 16.998], [1.045, 3.868, 5.955], [3.359, 2.541, 10.396], [9.166, 0.664, 8.75], [3.33, 0.616, 7.31], [4.938, 7.411, 8.848], [7.055, 0.658, 12.858], [4.761, 0.127, 6.77], [3.433, 9.279, 13.833], [8.65, 5.186, 13.819], [5.347, 4.935, 7.43], [1.562, 2.237, 12.267], [4.253, 4.158, 8.339], [5.966, 5.857, 12.839], [7.31, 9.97, 6.986], [1.341, 6.911, 9.782], [0.631, 0.958, 11.79], [4.71, 5.647, 6.114], [8.602, 3.408, 10.112], [0.608, 2.029, 7.76], [0.932, 1.259, 5.25], [0.888, 0.675, 10.202], [3.703, 7.352, 7.792], [2.786, 5.068, 10.481], [5.804, 9.42, 7.054], [5.224, 4.389, 10.78], [9.48, 5.26, 12.444], [8.168, 1.87, 6.605], [10.477, 1.52, 9.153], [9.794, 10.191, 6.481], [5.427, 1.187, 10.879], [7.284, 7.29, 11.02], [2.596, 7.6, 11.98], [0.265, 6.257, 5.361], [1.03, 7.616, 7.434], [5.348, 8.243, 5.986], [2.071, 10.156, 6.903], [5.714, 8.797, 8.558], [7.937, 3.423, 6.978], [10.113, 2.831, 10.016], [8.584, 0.428, 7.228], [3.91, 0.982, 10.406], [3.89, 4.002, 9.937], [3.634, 8.86, 12.262], [6.418, 3.913, 6.801], [10.377, 4.962, 6.268], [2.784, 7.264, 5.376], [4.165, 7.263, 10.223], [9.637, 1.094, 12.307], [8.698, 4.645, 11.138], [0.462, 4.574, 12.674], [0.256, 6.779, 8.599], [6.51, 7.386, 12.459], [9.06, 9.181, 11.331], [2.973, 2.084, 6.68], [9.406, 7.37, 9.317], [0.846, 8.879, 5.034], [9.74, 6.783, 11.939], [8.918, 4.305, 6.023], [6.551, 1.825, 11.865], [3.383, 0.612, 24.763], [10.003, 7.61, 23.3], [5.869, 2.361, 23.0], [8.246, 5.899, 20.765], [5.867, 5.86, 23.007], [4.356, 7.591, 21.1], [4.446, 2.902, 18.861], [2.603, 0.744, 19.59], [1.241, 10.222, 12.683], [3.648, 3.865, 15.684], [0.618, 9.359, 23.007], [7.146, 7.696, 20.997], [0.616, 5.861, 23.013], [8.625, 10.014, 13.05], [9.929, 4.141, 21.171], [2.09, 2.361, 24.392], [2.298, 9.942, 18.034], [8.632, 4.109, 24.768], [8.593, 2.366, 22.804], [5.166, 8.313, 12.422], [0.983, 8.479, 17.481], [3.346, 2.368, 22.808], [6.89, 9.588, 19.323], [10.003, 4.11, 23.297], [3.541, 2.306, 20.451], [1.658, 8.96, 19.912], [0.552, 4.422, 19.374], [8.662, 2.48, 20.651], [5.868, 9.36, 23.004], [4.158, 9.03, 18.909], [2.575, 1.368, 14.502], [3.344, 9.358, 22.811], [3.381, 4.11, 24.766], [8.59, 5.859, 22.811], [2.089, 5.859, 24.396], [3.411, 9.515, 20.702], [1.377, 5.136, 15.068], [8.421, 9.289, 20.691], [2.089, 9.359, 24.395], [5.79, 7.682, 19.445], [8.632, 0.613, 24.758], [8.63, 7.61, 24.77], [7.338, 9.359, 24.392], [6.174, 4.413, 17.26], [10.006, 0.611, 23.291], [6.191, 4.109, 24.818], [3.34, 5.859, 22.81], [7.34, 2.361, 24.388], [3.38, 7.609, 24.765], [4.756, 0.611, 23.293], [6.193, 0.612, 24.818], [0.94, 4.109, 24.824], [0.35, 7.535, 19.302], [7.338, 5.859, 24.395], [9.402, 6.919, 16.222], [6.121, 3.856, 19.364], [0.943, 0.611, 24.818], [0.94, 7.612, 24.827], [6.19, 7.611, 24.82], [4.262, 6.018, 18.876], [4.539, 0.622, 21.227], [2.226, 3.844, 20.341], [4.752, 4.11, 23.292], [8.592, 9.356, 22.81], [7.2, 2.223, 19.378], [9.535, 5.865, 19.248], [0.618, 2.362, 23.004], [4.753, 7.608, 23.294], [9.939, 10.173, 14.706], [3.344, 5.665, 20.668], [6.041, 3.084, 12.811], [9.901, 2.707, 19.06], [3.71, 4.334, 13.034], [9.26, 8.875, 18.858], [3.468, 10.163, 11.294], [7.458, 8.188, 13.522], [1.549, 10.258, 14.705], [4.732, 8.495, 15.341], [0.383, 2.614, 14.86], [9.747, 7.711, 21.128], [1.14, 3.492, 17.561], [7.401, 4.093, 21.008], [4.685, 4.114, 21.122], [5.711, 6.386, 15.595], [7.875, 5.53, 15.686], [10.194, 2.32, 16.914], [8.956, 3.767, 16.575], [0.972, 6.836, 16.096], [1.86, 3.53, 13.789], [1.143, 8.178, 14.656], [6.718, 5.865, 19.429], [3.194, 9.693, 16.305], [9.319, 0.575, 21.105], [4.42, 5.23, 16.725], [1.088, 5.971, 17.901], [6.406, 9.762, 16.009], [3.256, 6.895, 16.183], [8.641, 0.636, 17.166], [7.795, 9.4, 17.324], [6.731, 7.747, 17.576], [1.508, 6.224, 20.335]]}, "run_times": ["melt and quench of 2 cells with the learned potential PET-MAD, 64 runs (173 atoms): 2,969 to 5,810 s each on 4 vCPUs (AMD EPYC, Intel Xeon).", "r²SCAN relaxation in VASP, 127 runs (173 atoms): 1,730 to 6,597 s each on 16 vCPUs (AMD EPYC, Intel Xeon).", "HSE06 single point in VASP, 4 runs (173 atoms): 1,782 to 3,195 s each on 16 vCPUs (AMD EPYC, Intel Xeon).", "r²SCAN relaxation in VASP, with no result as it passed its time limit: 24,004 s on 16 vCPUs (Intel Xeon)."]}